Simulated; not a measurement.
{"step": "CCHCHC(C)O* → CCHCHCO* + C*", "face": "Ir(211)", "about": "Part of a network of reactions for the thermal atomic layer deposition of Ir on itself. The slab was cut from the crystal at rev-vdW-DF2's lattice (a = 3.859 Å), and is 8.5 Å thick, with its lowest 50% of atoms held. It has (111) terraces three atoms wide, between (100) steps. In rev-vdW-DF2's tests of this slab with Cl, CO and an adatom, a finer k-mesh than the energies' moved an energy of adsorption by up to 0.008 eV (0.4%), a wider cell (where the site was the same) by 0.009 eV (0.5%), and more held layers by 0.02 eV (1.2%), where the percentages are of those energies' mean size.", "method": "Plane-wave PAW DFT in our DFT code. rev-vdW-DF2 made the structures and vibrations, from starts that learned potentials proposed, and r²SCAN+rVV10, optB88-vdW and RPBE are single points on those structures. optB88-vdW is close kin to rev-vdW-DF2, so their agreement shows little, and RPBE has no dispersion, so it binds large fragments too weakly. A star marks what is adsorbed. Each fragment is alone in its cell on a clean face, where a film that grows is crowded and rough. Energies are electronic, with no zero-point energy unless they say so. The slab is Ir72, with its lowest 36 atoms held, in a cell of 1.09 nm² by 25 Å, with a dipole correction. Its k-mesh is 2×2 shifted for structures and 3×3 shifted for energies, which are extrapolated from a Gaussian smearing of 0.2 eV. Each energy had a search for lower electronic states. rev-vdW-DF2's also tested for a magnet, and the other methods have spin only where it found one. Wavenumbers are with the slab held still, so by the reduced mass the stretch of a bond to one of its atoms is too low, by up to about half where that atom is much the lighter. Reactants and products are each at their lowest found, and apart, from runs that aren't among those timed here. Atoms count as bonded within 1.22 times the sum of their covalent radii plus 0.1 Å, and hollows of different stacking aren't told apart.", "search": "The learned potential PET-MAD began 18 scans and 40 guesses with the bonds half made, and refined the lowest, which it also tried at 24 other places. Another learned potential climbed from 32 copies of the lowest tops. A second search began from a low pose of CCHCHC(C)O* that DFT had relaxed. DFT tried 4 of the lowest paths, and a lower one may exist. Moves between sites and conformers are taken to be faster than the step. One calculator jumped between all these structures, which is the likely cause of any warning on its trajectory's energy.", "known_errors": ["Against 15 barriers of small molecules on Ru, Rh, Ir and NiAl, derived from measurements (three are those of functionals that match molecular beams, one of them RPBE), the mean absolute error was 0.41 eV (46% of the mean size) in rev-vdW-DF2, 0.50 (55%) in r²SCAN+rVV10, 0.35 (39%) in optB88-vdW and 0.16 (18%) in RPBE. On average rev-vdW-DF2 put the 7 from the gas 0.56 eV (77%) too low, the 5 splittings on the surface 0.29 eV (31%) too low and the 3 recombinations 0.28 eV (22%) too high. In rev-vdW-DF2, 29 differences between them of over 0.2 eV (0.87 on average) were 58% off, and 86% had the right sign. So rev-vdW-DF2 missed our pass mark (0.2 eV and 25%, with differences under 50% off and 85% right in sign). RPBE met it. Trends between faces are barely tested. No measured case had a halogen, a precursor or a large ligand, or was on Mo or a silicide.", "A random 162 steps were searched again on PET-MAD alone, about three times as hard and from another seed. In rev-vdW-DF2 its top was over 0.1 eV lower (about 14% of a typical barrier) in 24, and that much higher in 11. Only 10 of the lower ones were converged saddles that lead to the products, and those were at most 0.5 eV lower.", "As a test of the program alone, VASP made r²SCAN+rVV10 single points on the same structures for 1099 steps of smaller fragments without spin. Its barriers differed from our DFT code's by a mean 0.004 eV (0.6% of their mean size), and by at most 0.03."], "outcome": "The top is a saddle that was converged on DFT's forces, with a negative curvature along its mode. DFT relaxations from its two sides gave the structures before and after it. Those could stop at 0.05 eV/Å, so either may be a shelf and no true minimum.", "top_above_the_reactants_eV": {"rev-vdW-DF2": 1.57, "r²SCAN+rVV10": 1.76, "optB88-vdW": 1.38, "RPBE": 0.95, "range": "0.81 eV, 57% of their mean size (0.38 eV without RPBE)"}, "reaction_energy_eV": {"rev-vdW-DF2": -0.11, "r²SCAN+rVV10": -0.11, "optB88-vdW": -0.29, "RPBE": -0.63, "range": "0.52 eV, 182% of their mean size (0.18 eV without RPBE)", "signs": "agree"}, "rates": {"about": "By transition-state theory, at kT/h over the highest in free energy of the top and the two sides, with no tunnelling, diffusion or count of equivalent paths. Where two fragments meet, a constant is per site, and is to be multiplied by both coverages. The adsorbate's atoms vibrate harmonically on a rigid slab, with imaginary modes and those under 50 cm⁻¹ raised to that, which understates the entropy of what is loosely bound.", "°C": [200, 300, 400], "forward": {"rev-vdW-DF2_zero_point_change_to_the_top_eV": -0.04, "rev-vdW-DF2_prefactor_over_the_top_at_300_°C_per_s": "5.9e+13", "log10_rate_constant_per_s": {"rev-vdW-DF2": [-2.6, 0.3, 2.4], "r²SCAN+rVV10": [-4.6, -1.3, 1.0], "optB88-vdW": [-0.6, 2.0, 3.8], "RPBE": [4.0, 5.8, 7.0], "range": [8.6, 7.1, 6.0], "range_without_RPBE": [4.0, 3.3, 2.8]}}, "backward": {"rev-vdW-DF2_zero_point_change_to_the_top_eV": -0.04, "rev-vdW-DF2_prefactor_over_the_top_at_300_°C_per_s": "1.7e+13", "log10_rate_constant_per_s": {"rev-vdW-DF2": [-4.3, -1.2, 1.0], "r²SCAN+rVV10": [-6.4, -2.9, -0.4], "optB88-vdW": [-4.2, -1.1, 1.1], "RPBE": [-3.3, -0.4, 1.7], "range": [3.1, 2.5, 2.1], "range_without_RPBE": [2.2, 1.8, 1.5]}}}, "in_rev-vdW-DF2": {"apart": {"CCHCHC(C)O*": "C to 3 Ir (×2); C to 1 Ir (×2); O to 1 Ir", "C*": "C to 3 Ir", "CCHCHCO*": "C to 3 Ir; C to 1 Ir; O to 1 Ir"}, "along_the_path": {"before": {"eV_against_the_top_on_the_structures_mesh": -1.02, "parting_C6–C7_Å": 1.5, "bonded": "C to 3 Ir (×2)"}, "top": {"eV_against_the_top_on_the_structures_mesh": 0.0, "parting_C6–C7_Å": 1.9, "bonded": "C to 3 Ir (×2); C to 1 Ir"}, "after": {"eV_against_the_top_on_the_structures_mesh": -0.57, "parting_C6–C7_Å": 2.86, "bonded": "C to 3 Ir (×2); C to 1 Ir"}}, "at_the_top": {"bonds_to_the_slab_Å": {"C1–Ir(s)": [1.99, 2.03, 2.05], "C6–Ir(s)": [2.29], "C7–Ir(s)": [1.94, 1.98, 2.02]}, "own_bonds_Å": {"C1–C2": 1.44, "C2–H3": 1.09, "C2–C4": 1.36, "C4–H5": 1.09, "C4–C6": 1.46, "C6–C7": 1.9, "C6–O8": 1.21}, "bader_charge_e": -0.79, "bader_charges_e": {"C1": -0.38, "C2": 0.02, "H3": 0.08, "C4": 0.01, "H5": 0.08, "C6": 0.91, "C7": -0.46, "O8": -1.05}, "work_function_eV": {"clean": 5.53, "with_it": 5.31}, "d_band_centre_of_the_bonded_atoms_when_clean_eV": -2.05, "largest_move_of_a_slab_atom_Å": 0.2, "wavenumbers_cm-1": "340i 99 127 174 216 340 381 432 466 513 543 576 598 734 748 904 966 1095 1140 1330 1502 1644 3077 3100", "structure_Å": "C1 0.00 0.00 0.98; C2 -0.40 -0.25 2.34; H3 -0.24 -1.24 2.78; C4 -0.95 0.79 3.02; H5 -1.25 0.75 4.07; C6 -1.05 2.07 2.32; C7 -2.28 1.96 0.89; O8 -0.99 3.18 2.81; Ir(s) -0.80 -0.85 -0.68; Ir(s) -0.41 1.83 0.14; Ir(s) 1.76 0.02 0.06; Ir(s) -2.98 0.93 -0.65; Ir(s) -2.63 3.68 0.07"}}, "run_times": ["a search for a fragment's poses with the learned potential PET-MAD (80 atoms): 1,236 s on 16 vCPUs (Intel Xeon).", "a search for a step's saddles with the learned potential PET-MAD, 2 runs (80 atoms): 864 to 1,274 s each on 16 vCPUs (AMD EPYC, Intel Xeon).", "rev-vdW-DF2 search for a saddle and its ends in our DFT code, with the learned potential PET-MAD choosing the steps, 3 runs (80 atoms): 711 to 1,116 s each on 16 vCPUs (AMD EPYC, Intel Xeon).", "rev-vdW-DF2 relaxation of a slab in our DFT code (72 atoms): 37 s on 16 vCPUs (AMD EPYC).", "rev-vdW-DF2 single point on a slab in our DFT code, with a search for lower electronic states, 3 runs (72 to 80 atoms): 23 to 324 s each on 16 vCPUs (AMD EPYC).", "r²SCAN+rVV10 single point on a slab in our DFT code, with a search for lower electronic states, 2 runs (72 to 80 atoms): 120 to 229 s each on 16 vCPUs (AMD EPYC).", "optB88-vdW single point on a slab in our DFT code, with a search for lower electronic states, 2 runs (72 to 80 atoms): 48 to 188 s each on 16 vCPUs (AMD EPYC, Intel Xeon).", "RPBE single point on a slab in our DFT code, with a search for lower electronic states, 2 runs (72 to 80 atoms): 37 to 74 s each on 16 vCPUs (AMD EPYC, Intel Xeon).", "searches for saddles and their ends with a learned potential, and not DFT (80 atoms): 30 s on one shared H100.", "rev-vdW-DF2 force constants of an adsorbate by finite differences in our DFT code, 2 runs (80 atoms): 494 to 1,257 s each on 16 vCPUs (AMD EPYC, Intel Xeon)."]}